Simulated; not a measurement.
{"formula": "PbCo3(P2O7)2", "space_group": "P2_1/c", "property": "dielectric response", "method": {"name": "r²SCAN+U (U = 2.3 eV on Co) finite displacements for the vibrations and the Born charges, by forces and Berry phases, and HSE06 perturbation theory for the electronic permittivity, at 0 K, in its magnetic order", "program": "dft", "known_error": "In our tests of this method on magnetic insulators in which HSE06 gave a value, most of them with a U, the electronic permittivity was typically 5% from the measured one (12 crystals, whose mean errors reached 10%), and the static one typically 7% (15, many measured at room temperature, whose mean errors reached 21%)."}, "notes": ["Perturbation theory here doesn't take r²SCAN with spin, so the electronic permittivity is HSE06's, on the same structure.", "The indices and the reflectance, at normal incidence, hold well below the gap and above the vibrations, and the polarisability is by Clausius and Mossotti's relation. A single permittivity is a mean over directions, and the single index and the reflectance follow from the mean electronic permittivity. The principal indices are listed lowest first, and the birefringence is their spread.", "Tensors have x along a and y in the plane of a and b, and a Born tensor is that of the atom at its site's listed position, with a row for each direction of the field. An element's sites are numbered in the structure's order.", "The listed frequencies are harmonic, at Γ and transverse, with each degenerate set given once. Stability away from Γ wasn't calculated.", "The values leave out spin–orbit coupling.", "The remaining notes are on the crystal's structure and ground state.", "In our tests on oxides, the gap in r²SCAN with a U missed measured ones by 0.5 eV on average, and was about as often too wide as too narrow.", "r²SCAN+U can choose the wrong magnetic order, or give one to a crystal that really has none."], "values": {"static_permittivity": 12.4, "electronic_permittivity": 3.15, "ionic_permittivity": 9.26, "refractive_index": 1.77, "principal_refractive_indices": [1.762, 1.764, 1.799], "birefringence": 0.037, "reflectance_below_the_gap": 0.078, "electronic_polarisability_Å3_per_formula_unit": 25.7, "static_permittivity_tensor": [[12.0, 0, 2.1], [0, 12.6, 0], [2.1, 0, 12.7]], "electronic_permittivity_tensor": [[3.15, 0, -0.06], [0, 3.1, 0], [-0.06, 0, 3.19]], "born_charges_e": [{"site": "Pb", "mean": 3.37, "tensor": [[3.56, 0.12, -0.19], [-0.11, 3.2, -0.23], [0.01, -0.1, 3.36]]}, {"site": "Co1", "mean": 2.31, "tensor": [[2.43, 0.04, -0.15], [0.25, 2.2, -0.06], [-0.19, 0.19, 2.31]]}, {"site": "Co2", "mean": 2.43, "tensor": [[2.6, 0.01, 0.16], [-0.01, 2.34, 0.05], [0.09, 0.24, 2.37]]}, {"site": "P1", "mean": 3.64, "tensor": [[3.56, -0.34, -0.31], [0.41, 3.44, -0.26], [-0.28, 0.02, 3.93]]}, {"site": "P2", "mean": 3.8, "tensor": [[3.41, -0.34, 0.03], [0.36, 3.94, -0.19], [-0.29, -0.24, 4.06]]}, {"site": "O1", "mean": -1.77, "tensor": [[-2.21, 0.41, -0.08], [0.4, -1.17, 0.17], [-0.06, 0.21, -1.92]]}, {"site": "O2", "mean": -1.79, "tensor": [[-1.49, 0, 0.39], [-0.22, -2.0, 0.74], [0.53, 0.61, -1.87]]}, {"site": "O3", "mean": -1.89, "tensor": [[-2.3, -1.07, 0.03], [-1.05, -2.26, 0.05], [0.07, 0.16, -1.13]]}, {"site": "O4", "mean": -1.89, "tensor": [[-1.76, -0.1, -0.02], [-0.27, -1.45, -0.26], [-0.26, -0.29, -2.45]]}, {"site": "O5", "mean": -1.86, "tensor": [[-1.78, -0.17, -0.15], [-0.11, -2.23, -0.89], [-0.08, -0.75, -1.58]]}, {"site": "O6", "mean": -1.75, "tensor": [[-1.91, 0.34, 0.48], [0.11, -1.79, -0.47], [0.47, -0.43, -1.55]]}, {"site": "O7", "mean": -1.77, "tensor": [[-1.12, 0.13, -0.37], [0.24, -1.52, 0.05], [-0.1, -0.09, -2.68]]}], "infrared_active_frequencies_cm-1": [42, 45, 57, 59, 74, 84, 109, 116, 120, 128, 137, 145, 151, 152, 172, 174, 185, 193, 194, 207, 208, 210, 220, 229, 235, 238, 253, 255, 260, 266, 278, 281, 293, 354, 373, 375, 394, 395, 402, 449, 463, 470, 484, 513, 519, 523, 526, 546, 553, 562, 567, 599, 619, 730, 738, 921, 926, 987, 988, 1025, 1029, 1051, 1056, 1070, 1074, 1098, 1102, 1145, 1146], "permittivity_that_each_adds": [1.25, 0.51, 0.98, 1.37, 0.01, 0.99, 0.08, 0.0, 0.11, 0.14, 0.02, 0.07, 0.16, 0.05, 0.03, 0.07, 0.04, 0.01, 0.3, 0.01, 0.18, 0.03, 0.07, 0.02, 0.06, 0.12, 0.36, 0.02, 0.71, 0.03, 0.1, 0.0, 0.09, 0.01, 0.0, 0.0, 0.01, 0.0, 0.0, 0.04, 0.01, 0.02, 0.01, 0.02, 0.0, 0.02, 0.01, 0.14, 0.1, 0.16, 0.03, 0.02, 0.01, 0.01, 0.01, 0.07, 0.09, 0.11, 0.0, 0.02, 0.02, 0.01, 0.02, 0.07, 0.07, 0.01, 0.06, 0.03, 0.08], "other_optical_frequencies_cm-1": [98, 134, 136, 139, 140, 155, 164, 172, 176, 183, 190, 194, 205, 216, 225, 226, 242, 242, 245, 250, 261, 262, 281, 292, 356, 361, 367, 375, 386, 409, 450, 461, 469, 485, 511, 516, 525, 532, 548, 556, 573, 581, 609, 618, 728, 737, 916, 917, 1012, 1019, 1032, 1038, 1044, 1053, 1082, 1114, 1122, 1122, 1149, 1203], "highest_polar_longitudinal_frequency_cm-1": 1218}, "structure": {"cell": {"a": 7.501, "b": 7.766, "c": 9.556, "beta": 112.15}, "sites": [["Pb", "2a", 0, 0, 0], ["Co", "2b", 0.5, 0, 0], ["Co", "4e", 0.3146, 0.1252, 0.4728], ["P", "4e", 0.1048, 0.0562, 0.7014], ["P", "4e", 0.3898, 0.7035, 0.1948], ["O", "4e", 0.0974, 0.5177, 0.8072], ["O", "4e", 0.1241, 0.1748, 0.5825], ["O", "4e", 0.1842, 0.6298, 0.1799], ["O", "4e", 0.2313, 0.1172, 0.8625], ["O", "4e", 0.3469, 0.6246, 0.6137], ["O", "4e", 0.4734, 0.5775, 0.1137], ["O", "4e", 0.4989, 0.2104, 0.1349]], "relaxed_in": "r²SCAN+U (U = 2.3 eV on Co)", "starting_structure": "a calculated one from the Materials Project"}, "ground_state": {"method": "r²SCAN+U", "program": "dft", "energy_above_hull_meV_per_atom": 0, "magnetic_order": "antiferromagnetic"}, "notes_on_the_results": {"notes": ["Of the 9.26 that the ions add to the mean permittivity, 1.37 comes from the vibration at 59 cm⁻¹ (kinetic energy 73% Pb and 12% O), 1.25 from that at 42 cm⁻¹ (90% Pb) and 0.99 from that at 84 cm⁻¹ (63% Pb, 17% O and 12% Co). The polar vibrations' mean frequency, weighted by what each adds and taken over inverse squares, is 70 cm⁻¹.", "The lowest optical vibration's kinetic energy is 90% Pb, and the highest one's 57% O and 43% P.", "The structure's symmetry forbids piezoelectricity.", "For comparison, the crystal was relaxed again and calculated wholly in PBEsol, with a U of 3.32 eV on Co. Its volume there is 0.6% smaller. Its gap on the k-mesh is then 2.98 eV. That gives a mean electronic permittivity of 3.60 and a static one of 13.2, with the lowest vibration at 42 cm⁻¹. That relaxation, and any run in PBEsol with phonons or Berry phases, count in this record's times, but not in its values."]}, "run_times": {"this_property": ["r²SCAN+U finite-difference Γ-point phonons with their ground state (44 atoms, 3×3×3 k-mesh, spin-polarised): 95 min on 16 vCPUs (AMD EPYC).", "r²SCAN+U single point with Berry-phase polarisation, 42 runs (44 atoms, 3×3×3 k-mesh, spin-polarised): 24 s to 2.4 min each on 16 vCPUs, summing to 51 min.", "r²SCAN+U single point with Berry-phase polarisation, 21 runs (44 atoms, 3×3×3 k-mesh, spin-polarised): 2.2 to 7.1 min each on 4 vCPUs, summing to 81 min.", "r²SCAN+U single point with Berry-phase polarisation, 4 runs (44 atoms, 3×3×3 k-mesh, spin-polarised): 5 to 6 s each on one H100 GPU, summing to 22 s.", "HSE06 single point (44 atoms, 6 k-points, spin-polarised): 21 min on 16 vCPUs (AMD EPYC).", "HSE06 DFPT permittivity and Born charges with their ground state (44 atoms, 6 k-points, further k-points of its own for the field's response, spin-polarised): 10 min on 32 vCPUs (AMD EPYC).", "PBEsol+U single point (44 atoms, 3×3×3 k-mesh, spin-polarised): 21 s on 16 vCPUs (AMD EPYC).", "PBEsol+U single point (44 atoms, 3×3×3 k-mesh, spin-polarised): 1.7 min on 4 vCPUs (AMD EPYC).", "PBEsol+U search for the lowest filling of the orbitals (44 atoms, 6 k-points, spin-polarised, light settings): 3.2 min on 4 vCPUs (AMD EPYC).", "PBEsol+U relaxation (44 atoms, 3×3×3 k-mesh, spin-polarised, 9 steps): 24 min on 4 vCPUs (AMD EPYC 7R43).", "PBEsol+U relaxation (44 atoms, 80 k-points, spin-polarised, 2 steps): 74 s on 16 vCPUs (AMD EPYC).", "PBEsol+U single point with band energies, 2 runs (44 atoms, 80 k-points, spin-polarised): 1.9 min (bands at 117 k-points) and 2.0 min (bands at 129 k-points) on 16 vCPUs (AMD EPYC).", "PBEsol+U DFPT Γ-point phonons, permittivity and Born charges with their ground state (44 atoms, 30 k-points, 48-point k-mesh for the field's response in a reduced basis, spin-polarised): 5.5 h on 16 vCPUs (AMD EPYC).", "Together these used 146 vCPU-hours and 22 s of an H100."]}}